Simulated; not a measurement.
{"formula": "LaYIn2Se4", "space_group": "P2/m", "property": "spin–orbit splittings at the band edges", "method": {"name": "r²SCAN with spin–orbit coupling", "program": "dft", "known_error": "In our tests on 11 semiconductors with no atom heavier than tellurium, r²SCAN's split-off energies were typically 5% under the measured ones (in Carrier and Wei, arXiv:cond-mat/0403409), while its gaps are usually too narrow, and its spin splittings have had only one test against measurement (Sakano et al., arXiv:1205.3005)."}, "notes": ["The bands, and so the gap, were made self-consistent with spin–orbit coupling, with no atom moved.", "The crystal has an inversion, which with time reversal keeps every level twofold, so no band's spins are split.", "Coordinates of k are in the reciprocal axes of the conventional cell."], "caution": "The crystal's structure or ground state is in some doubt; see the notes after the results.", "structure": {"cell": {"a": 7.338, "b": 4.226, "c": 8.017, "beta": 107.63}, "sites": [["La", "1a", 0, 0, 0], ["Y", "1e", 0.5, 0.5, 0], ["In", "1f", 0, 0.5, 0.5], ["In", "1g", 0.5, 0, 0.5], ["Se", "2m", 0.274, 0, 0.7883], ["Se", "2n", 0.2509, 0.5, 0.2168]], "relaxed_in": "r²SCAN+rVV10", "starting_structure": "a calculated one from the Alexandria database"}, "values": {"r²SCAN_gap_without_the_coupling_eV": 0.92, "r²SCAN_gap_with_the_coupling_eV": 0.9, "valence_top_at": "zone-boundary point k = (0, 0, 0.5)", "conduction_bottom_at": "zone-boundary point k = (0.5, 0.5, −0.5)", "valence_spin_splitting_meV": 0, "valence_spin_splitting_coefficient_α_eV_Å": 0, "conduction_spin_splitting_meV": 0, "conduction_spin_splitting_coefficient_α_eV_Å": 0}, "ground_state": {"method": "r²SCAN+rVV10", "program": "dft", "energy_above_hull_meV_per_atom": 87, "magnetic_order": "none"}, "notes_on_the_results": {"notes": ["Without the coupling, neither edge is a threefold level that lies clear of the other bands, so no split-off energy is given.", "The remaining notes are on the crystal's structure and ground state.", "At its size, the gap in r²SCAN+rVV10 is typically 20 to 40% too narrow, by our tests, and can be under half the real one."]}, "run_times": {"this_property": ["r²SCAN single point, 2 runs (8 atoms): 8 s (36 k-points) and 18 s (168 k-points) on 4 vCPUs (AMD EPYC).", "r²SCAN single point with band energies, 3 runs (8 atoms, 36 k-points): from 10 s (bands at 10 k-points) to 23 s (bands at 102 k-points) on 4 vCPUs (AMD EPYC), summing to 48 s.", "r²SCAN+SOC single point with band energies (8 atoms, 36 k-points, with a search for the band edges over many further k-points): 14 s on 16 vCPUs (AMD EPYC).", "Together these used 8.7 vCPU-minutes."]}}